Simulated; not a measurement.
{"material": "amorphous SiO₂/largely crystalline HfO₂ with an oxide layer of 75% Ta and 25% Ba", "family": "dipole layers between amorphous silica and largely crystalline hafnia", "design": {"dopant": "Ta", "codopant": "Ba", "share": 25}, "added_cations_1e14_per_cm2": {"Ba": 1.81, "Ta": 5.44}, "method": "Learned potentials made this structure. NEP89 quenched the two films, and PET-MAD relaxed them, and then, with every mass set to 25 u, melted the middle of the stack at 5000 K, held it at 3200 K for 4.5 ps, cooled it to 1400 K in 9 ps and then to 100 K, and relaxed it. r²SCAN at 500 eV (PAW, Γ point, dipole correction) then relaxed it for up to 12 steps, towards 0.12 eV/Å. Atoms tagged 0 stayed where the potentials put them, and those tagged 2 moved as one body. The undoped stacks' and crystalline oxides' values were calculated beforehand in the DFT code, with the same PAW files. A threshold shift is the vacuum step of a blank, which is the same stack with a layer of HfO₂, less this stack's.", "check_against_measurements": "This method missed its check: for six elements, differences between mean shifts were 0.32 V off, where 0.25 was allowed and predicting no change gives 0.44. That supports a large change's direction, and not its size. The other quantities are unchecked. No measured shift was compared for Ba.", "limits": "There is no silicon channel, gate metal or fixed charge, and the layer was put at the interface by hand. The potentials have no explicit long-range electrostatics. PET-MAD's energies favour large dipoles more than r²SCAN's do, so it probably exaggerates differences between layers. The slab's free faces can set its gap. The melt's height is fixed by an assumed volume for each oxide, which the added thickness mostly repeats.", "note": "This is one small glass. Its step scatters from glass to glass by 0.6 to 1.2 V, depending on the layer, so only the mean of many is a prediction. A state's shares are as the DFT code divides it among the atoms, and another division would give other shares.", "zero_of_the_shifts": "The blank only adds HfO₂ to HfO₂, which should shift nothing, yet its vacuum step lies 0.26 ± 0.05 V from that of the stack with no layer, for an unknown cause. So the zero of these shifts is unsure by about that much, and those from the blank were mostly more negative than the measured ones.", "threshold_shift_of_all_cells_V": {"mean": -0.51, "standard_error": 0.082, "cells": 127, "mean_from_the_stack_with_no_layer": -0.246}, "r2SCAN": {"vacuum_step_hafnia_less_silica_eV": -2.728, "slab_gap_eV": 3.086, "highest_filled_state_shares": {"Si": 0.07, "O": 0.93, "Hf": 0.0, "Ta": 0.0, "Ba": 0.0}, "lowest_empty_state_shares": {"Si": 0.0, "O": 0.39, "Hf": 0.6, "Ta": 0.01, "Ba": 0.0}, "threshold_shift_V": 1.355, "largest_force_left_eV_per_angstrom": 0.105, "dopants": {"Ba": {"effective_coordination_number": 4.5, "oxygen_bond_angstrom": 2.671, "share_of_its_oxygens_on_Si": 0.44, "share_of_its_oxygens_on_Hf": 0.33}, "Ta": {"effective_coordination_number": 4.51, "oxygen_bond_angstrom": 1.911, "share_of_its_oxygens_on_Si": 0.09, "share_of_its_oxygens_on_Hf": 0.57}}, "Si_O_Si_bridges": 45, "oxygens_on_one_Si": 5, "O_O_bonds": 0}, "structure_from_the_learned_potentials": {"cell_angstrom": [10.5, 10.5, 30.0], "elements": "Si Si Si O Si O Si O O O O Si Si Si Si O O Si O Si Si O O Si O Si O O Si O O Si O Si O Si Si O Si Si Si O O O O O O O O Si O O O O Si O O O O O O O O O O O O O O O O O O Hf Hf O O O O O O O O O Hf O O O O O O O O Hf O O O Hf O Hf O O Hf O Hf Hf Hf O O O Hf O O Hf Hf O O Hf O O Hf Hf O O O Hf Hf O O Hf Hf O Hf O O O O Hf Hf O O Hf O O O Ta O O Ta O Ta O O O O O O Ba Ta O Ta O O O Ta O O Ba O", "tags": "1011110001110111010111011010011010000100011100000101010010010000010101112111121121112221222121112212112211222222221122221121211112112121121212211111111111111111111111111", "positions_angstrom": [[2.92, 7.331, 11.483], [4.583, 10.281, 6.292], [5.407, 6.11, 11.135], [0.642, 0.083, 11.376], [7.705, 0.08, 10.919], [8.494, 3.748, 10.175], [7.96, 3.932, 8.677], [3.571, 0.845, 5.534], [2.392, 4.998, 7.796], [1.894, 3.552, 13.159], [6.075, 6.9, 9.875], [6.86, 3.928, 12.599], [2.43, 1.911, 6.05], [3.05, 2.51, 12.711], [4.84, 3.277, 10.494], [2.915, 0.601, 9.961], [4.439, 0.126, 7.894], [1.158, 4.986, 12.816], [9.932, 1.533, 7.55], [9.213, 4.792, 11.173], [10.201, 9.327, 11.855], [4.459, 7.13, 11.935], [4.771, 2.489, 9.072], [2.262, 0.004, 11.332], [6.169, 3.011, 11.429], [3.667, 1.329, 8.696], [2.923, 6.782, 9.955], [2.744, 3.464, 5.622], [8.448, 7.494, 6.848], [6.194, 0.123, 10.797], [2.714, 0.927, 12.607], [3.612, 7.319, 6.579], [3.585, 2.912, 16.046], [7.721, 10.218, 6.11], [0.664, 5.128, 5.93], [2.115, 6.365, 8.627], [6.062, 6.389, 8.317], [8.46, 4.305, 12.547], [2.249, 4.91, 6.171], [8.604, 1.15, 8.404], [9.87, 1.815, 5.946], [4.763, 4.873, 10.296], [0.61, 6.226, 9.15], [10.293, 8.385, 10.515], [9.361, 3.34, 5.609], [0.924, 1.578, 5.481], [7.606, 2.42, 8.219], [9.434, 7.773, 8.126], [8.337, 8.736, 5.808], [9.89, 7.174, 9.566], [4.711, 6.505, 7.457], [3.457, 2.943, 11.22], [7.852, 10.403, 7.723], [3.396, 10.303, 15.612], [9.651, 4.77, 6.352], [9.295, 4.494, 7.925], [8.887, 6.235, 10.471], [6.132, 10.405, 5.765], [3.072, 6.178, 5.522], [6.841, 3.16, 14.035], [4.128, 8.732, 5.992], [7.008, 7.414, 7.542], [8.808, 6.131, 6.018], [6.715, 4.896, 8.307], [2.352, 7.602, 7.588], [8.606, 9.812, 11.98], [8.712, 0.802, 5.367], [2.627, 8.92, 11.56], [2.51, 1.845, 7.678], [8.788, 0.798, 9.956], [6.236, 5.426, 12.371], [0.273, 4.651, 11.474], [8.655, 1.69, 24.56], [2.916, 6.762, 20.563], [8.257, 10.492, 20.504], [1.078, 4.771, 17.076], [5.861, 1.846, 16.995], [8.625, 3.441, 22.606], [1.851, 1.692, 20.83], [6.43, 6.663, 17.871], [0.97, 8.676, 24.633], [4.651, 9.188, 20.791], [7.161, 5.41, 20.382], [1.649, 6.768, 18.95], [4.779, 5.179, 23.09], [8.658, 8.683, 24.569], [8.622, 10.43, 22.614], [2.053, 8.565, 20.681], [5.899, 3.432, 22.793], [3.409, 1.683, 24.572], [8.628, 6.941, 22.604], [4.473, 1.696, 20.917], [0.655, 6.935, 22.804], [3.086, 3.311, 20.595], [3.814, 0.46, 18.731], [1.85, 5.046, 20.771], [3.41, 8.674, 24.56], [7.369, 6.932, 24.186], [1.307, 10.367, 19.231], [10.035, 5.187, 23.091], [4.206, 3.309, 18.837], [4.716, 9.038, 17.361], [7.363, 3.436, 24.186], [3.376, 6.912, 22.612], [8.485, 6.904, 20.515], [2.953, 10.437, 20.577], [10.035, 8.682, 23.103], [3.369, 10.436, 22.615], [3.37, 3.423, 22.606], [3.408, 5.17, 24.566], [10.036, 1.684, 23.098], [0.968, 1.685, 24.628], [0.966, 5.184, 24.624], [7.366, 10.434, 24.194], [5.611, 8.622, 19.127], [9.77, 8.754, 20.789], [0.647, 3.434, 22.807], [2.12, 10.43, 24.203], [6.22, 8.68, 24.618], [0.648, 10.432, 22.82], [8.226, 3.485, 20.437], [5.461, 5.112, 19.058], [6.214, 5.183, 24.615], [1.689, 8.853, 17.266], [8.656, 5.191, 24.557], [0.44, 5.105, 19.198], [5.674, 1.735, 19.035], [9.59, 8.968, 17.449], [6.807, 10.433, 18.742], [2.118, 6.926, 24.197], [0.517, 8.451, 18.995], [9.236, 0.582, 18.85], [4.778, 1.684, 23.096], [7.282, 8.516, 20.294], [6.216, 1.689, 24.619], [9.692, 1.674, 20.993], [9.63, 3.443, 18.967], [4.786, 8.678, 23.093], [0.434, 1.726, 19.278], [5.894, 10.433, 22.809], [9.65, 6.73, 18.908], [2.119, 3.43, 24.195], [5.901, 6.928, 22.795], [4.463, 4.959, 20.903], [5.854, 4.532, 15.904], [5.388, 2.491, 15.234], [2.064, 6.306, 12.423], [4.567, 6.971, 19.507], [6.377, 6.294, 15.997], [1.384, 1.44, 17.251], [8.362, 10.348, 17.202], [7.041, 9.373, 16.206], [0.291, 5.3, 14.102], [5.381, 7.671, 14.982], [9.696, 5.139, 20.962], [0.074, 8.657, 13.214], [7.145, 1.675, 20.616], [9.329, 3.682, 15.341], [2.777, 3.957, 17.334], [4.303, 2.743, 13.676], [5.229, 9.481, 15.595], [8.096, 6.215, 15.514], [8.94, 1.104, 16.087], [5.659, 0.635, 14.705], [2.555, 10.489, 17.271], [3.875, 5.392, 17.571], [1.741, 3.369, 18.978], [0.11, 7.521, 15.282], [6.748, 3.481, 18.959]]}, "structure_after_r2SCAN": {"cell_angstrom": [10.5, 10.5, 30.0], "elements": "Si Si Si O Si O Si O O O O Si Si Si Si O O Si O Si Si O O Si O Si O O Si O O Si O Si O Si Si O Si Si Si O O O O O O O O Si O O O O Si O O O O O O O O O O O O O O O O O O Hf Hf O O O O O O O O O Hf O O O O O O O O Hf O O O Hf O Hf O O Hf O Hf Hf Hf O O O Hf O O Hf Hf O O Hf O O Hf Hf O O O Hf Hf O O Hf Hf O Hf O O O O Hf Hf O O Hf O O O Ta O O Ta O Ta O O O O O O Ba Ta O Ta O O O Ta O O Ba O", "tags": "1011110001110111010111011010011010000100011100000101010010010000010101112111121121112221222121112212112211222222221122221121211112112121121212211111111111111111111111111", "positions_angstrom": [[2.919, 7.379, 11.459], [4.583, 10.281, 6.292], [5.396, 6.172, 11.095], [0.652, 0.126, 11.349], [7.73, 0.12, 10.977], [8.482, 3.763, 10.184], [7.96, 3.932, 8.677], [3.571, 0.845, 5.534], [2.392, 4.998, 7.796], [1.818, 3.633, 13.148], [6.064, 6.956, 9.85], [6.834, 4.05, 12.595], [2.43, 1.911, 6.05], [2.974, 2.594, 12.701], [4.832, 3.307, 10.488], [2.939, 0.637, 9.98], [4.439, 0.126, 7.894], [1.12, 5.089, 12.809], [9.932, 1.533, 7.55], [9.192, 4.826, 11.163], [10.23, 9.371, 11.853], [4.451, 7.166, 11.926], [4.771, 2.489, 9.072], [2.269, 0.052, 11.333], [6.13, 3.078, 11.488], [3.667, 1.329, 8.696], [2.94, 6.803, 9.944], [2.744, 3.464, 5.622], [8.448, 7.494, 6.848], [6.219, 0.204, 10.946], [2.684, 1.002, 12.61], [3.612, 7.319, 6.579], [3.384, 3.516, 16.035], [7.721, 10.218, 6.11], [0.664, 5.128, 5.93], [2.115, 6.365, 8.627], [6.062, 6.389, 8.317], [8.45, 4.343, 12.552], [2.249, 4.91, 6.171], [8.604, 1.15, 8.404], [9.87, 1.815, 5.946], [4.777, 4.905, 10.278], [0.618, 6.252, 9.18], [10.269, 8.409, 10.53], [9.361, 3.34, 5.609], [0.924, 1.578, 5.481], [7.606, 2.42, 8.219], [9.434, 7.773, 8.126], [8.337, 8.736, 5.808], [9.886, 7.198, 9.569], [4.711, 6.505, 7.457], [3.441, 3.018, 11.228], [7.852, 10.403, 7.723], [3.178, 10.912, 15.592], [9.651, 4.77, 6.352], [9.295, 4.494, 7.925], [8.864, 6.262, 10.459], [6.132, 10.405, 5.765], [3.072, 6.178, 5.522], [6.733, 3.477, 14.114], [4.128, 8.732, 5.992], [7.008, 7.414, 7.542], [8.808, 6.131, 6.018], [6.715, 4.896, 8.307], [2.352, 7.602, 7.588], [8.651, 9.867, 12.033], [8.712, 0.802, 5.367], [2.642, 8.971, 11.552], [2.51, 1.845, 7.678], [8.786, 0.796, 9.959], [6.28, 5.549, 12.314], [0.247, 4.712, 11.476], [8.396, 2.316, 24.573], [2.704, 7.369, 20.555], [8.011, 11.11, 20.521], [0.858, 5.376, 17.088], [5.592, 2.396, 17.071], [8.366, 4.066, 22.618], [1.604, 2.316, 20.846], [6.208, 7.12, 17.82], [0.711, 9.302, 24.646], [4.43, 9.821, 20.752], [6.934, 6.028, 20.382], [1.444, 7.37, 18.946], [4.52, 5.804, 23.102], [8.399, 9.308, 24.582], [8.363, 11.055, 22.626], [1.834, 9.164, 20.695], [5.64, 4.057, 22.806], [3.15, 2.308, 24.585], [8.369, 7.566, 22.617], [4.229, 2.333, 20.96], [0.396, 7.56, 22.817], [2.837, 3.936, 20.606], [3.529, 1.167, 18.782], [1.61, 5.663, 20.78], [3.151, 9.299, 24.573], [7.11, 7.557, 24.199], [1.047, 10.963, 19.27], [9.776, 5.812, 23.104], [3.968, 3.944, 18.852], [4.255, 9.686, 17.451], [7.104, 4.062, 24.199], [3.117, 7.538, 22.625], [8.266, 7.515, 20.524], [2.697, 11.053, 20.587], [9.776, 9.307, 23.116], [3.11, 11.061, 22.628], [3.111, 4.048, 22.619], [3.149, 5.795, 24.579], [9.776, 2.31, 23.111], [0.709, 2.31, 24.641], [0.706, 5.81, 24.637], [7.107, 11.059, 24.207], [5.376, 9.234, 19.087], [9.53, 9.364, 20.824], [0.388, 4.06, 22.82], [1.861, 11.055, 24.216], [5.96, 9.305, 24.63], [0.389, 11.057, 22.833], [7.999, 4.096, 20.447], [5.244, 5.716, 19.066], [5.955, 5.808, 24.628], [1.436, 9.461, 17.274], [8.396, 5.816, 24.569], [0.22, 5.711, 19.192], [5.425, 2.339, 19.112], [9.359, 9.507, 17.483], [6.546, 11.077, 18.841], [1.859, 7.551, 24.209], [0.302, 9.046, 18.99], [8.98, 1.193, 18.846], [4.519, 2.309, 23.108], [7.063, 9.101, 20.24], [5.957, 2.314, 24.632], [9.453, 2.282, 20.996], [9.4, 4.045, 18.976], [4.527, 9.303, 23.106], [0.214, 2.326, 19.277], [5.635, 11.058, 22.822], [9.439, 7.328, 18.926], [1.86, 4.056, 24.207], [5.642, 7.554, 22.808], [4.216, 5.591, 20.924], [5.625, 5.012, 15.805], [5.217, 2.999, 15.292], [2.061, 6.362, 12.396], [4.369, 7.578, 19.509], [6.187, 6.774, 15.948], [1.188, 2.035, 17.276], [8.096, 10.841, 17.27], [6.66, 9.732, 16.603], [0.262, 5.481, 14.087], [5.178, 8.191, 15.021], [9.463, 5.747, 20.977], [0.168, 8.73, 13.212], [6.911, 2.3, 20.684], [9.209, 3.994, 15.333], [2.576, 4.544, 17.331], [4.187, 2.885, 13.716], [4.97, 9.99, 15.669], [7.916, 6.667, 15.507], [8.586, 1.502, 16.027], [5.61, 1.041, 14.874], [2.368, 11.06, 17.27], [3.662, 5.992, 17.524], [1.508, 3.978, 18.987], [0.006, 7.747, 15.346], [6.513, 4.072, 18.993]]}, "run_times": ["melt and quench of 2 cells with the learned potential PET-MAD, 64 runs (169 atoms): 2,035 to 5,130 s each on 4 vCPUs (AMD EPYC, Intel Xeon).", "r²SCAN relaxation, 128 runs (169 atoms): 124 to 1,449 s each on 16 vCPUs (AMD EPYC, Intel Xeon).", "HSE06 single point, 4 runs (169 atoms): 440 to 736 s each on 16 vCPUs (AMD EPYC, Intel Xeon)."]}